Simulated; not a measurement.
{"formula": "BN", "space_group": "P6_3/mmc", "property": "point defect", "of": {"defect": "Al on B's site"}, "method": {"name": "r²SCAN+rVV10 supercell at one k-point, searched from several starting structures in PBEsol, corrected for its size, and set against HSE06's band edges", "program": "VASP 6.6.1, with our DFT code for the band edges and the permittivity, and pydefect 0.10.1 for the correction"}, "notes": ["Charges from +2 to −2 were calculated, in a supercell of 96 atoms whose images lie 10.0 Å apart. There, at one mean-value k-point, away from Γ, VASP relaxed 17 defect structures with PBEsol, and then, with r²SCAN+rVV10, the best at each charge that the defect held. A relaxation stops, often at its first step in the second functional, once it is predicted to gain under 4 meV more in the first or 8 meV in the second, and that gain is counted. One that runs out of steps may have up to 50 meV left. The size correction (after Kumagai and Oba) uses a static permittivity of 3.0 to 6.3 by axis.", "An electron that might trap itself beside it wasn't sought. Only the nearest neighbours are listed, so longer bonds may be left out.", "The remaining notes are on the crystal's structure and ground state.", "A crystal with this formula and space group has been made, but this one began from another, predicted structure, and needn't have the same arrangement of atoms.", "The gap in r²SCAN+rVV10 is typically 20 to 30% too narrow, by our tests."], "caution": "Some of these results are doubtful; see the notes after them.", "structure": {"cell": {"a": 2.5, "c": 6.587}, "sites": [["B", "2b", 0, 0, 0.25], ["N", "2c", "1/3", "2/3", 0.25]], "relaxed_in": "r²SCAN+rVV10", "starting_structure": "a calculated one from the Alexandria database"}, "values": {"stable_charges": null, "transition_levels": null, "formation_energy_with_fermi_level_at_valence_band_top_eV": null, "formation_energy_with_fermi_level_in_mid_gap_eV": null}, "ground_state": {"method": "r²SCAN+rVV10", "program": "our DFT code", "energy_above_hull_meV_per_atom": 0, "magnetic_order": "none"}, "notes_on_the_results": {"notes": ["The band edges are HSE06's, by our DFT code, 4.9 eV apart. Aligned by the mean electrostatic potential, HSE06's valence-band top lies 0.53 eV below r²SCAN+rVV10's, and its conduction-band bottom 0.19 eV above r²SCAN+rVV10's, whose gap is 4.16 eV with the supercell's settings. Unless it is said below, a deep level stays put while those edges move, so its depth changes by that edge's shift.", "The defect's levels aren't settled, since at a charge of +2 the whole cell rearranged. Started from the same rearrangement, the perfect supercell falls by 0.16 eV in PBEsol, so at the search's rough settings the crystal itself isn't stable.", "The study goes on without counting those runs of the defect, so none of the numbers below is settled. As the Fermi level rises through the gap, the defect's charge goes from +1 to 0, then −1. (+1/0) lies 0.53 eV above the valence-band top and 4.34 eV below the conduction-band bottom: its hole traps itself on a single N (one with 1 Al and 2 B neighbours). That comes from the closed shell's own orbital, counted from the band edge, which avoids the self-interaction that spreads such a carrier. This level moves with that edge, so HSE06's shift is no part of its depth. This study doesn't try the perfect crystal, which may trap a hole as deeply by itself. (0/−1) lies 4.37 eV above the valence-band top and 0.51 eV below the conduction-band bottom.", "At a charge of 0, it has 3 N at 1.74 Å, where B had 3 N at 1.44 Å, and lies 1.0 Å off the site. At a charge of −1, with one unpaired electron and 52% of the atoms' spin on one B and one Al, it has 3 N at 1.75 Å, where B had 3 N at 1.44 Å, and lies 1.0 Å off the site. At a charge of +1 the defect has the trapped hole. 51% of its orbital is on one N, with 9% on another N nearby. The first N's 2 bonds to B, of 1.41 Å, lengthen by 0.04 Å, and its bond to Al, of 1.74 Å, lengthens by 0.10 Å.", "Formation energy, not settled: 3.38 eV with the Fermi level in mid-gap (2.85 eV at the valence-band top and 2.87 eV at the conduction-band bottom), under the conditions of growth that favour the defect most, with chemical potentials, counted from the elements at 0 K, of −0.54 eV for Al and 0.00 eV for B, in equilibrium with solid AlN from the Materials Project.", "At a charge of +1 the defect can capture an electron from the conduction-band bottom, which frees 4.34 eV. Its luminescence isn't settled, since its levels aren't, so these numbers are only for information. The atoms then move, by 1.6 amu^½ Å in mass-weighted distance, and give 0.61 eV to phonons, so the emission peaks at 3.74 eV. Of that relaxation, 0.12 eV is the correction for the cell's size, mostly for the ions' polarisation beyond it. The motion and its forces are only those within the cell. By the forces that set off that motion, the phonons' mean energy is 108 meV, and so the Huang–Rhys factor is 5.6. That makes the band 0.60 eV wide at half its height in the cold, and 0.61 eV at 300 K. The two states' parabolas cross 5.8 eV up, which is the classical barrier to capture without light. Any error in HSE06's gap passes into these energies.", "At a charge of +2 at least one starting structure didn't settle, or rearranged the whole cell, and is left out."], "on_the_method": {"known_error": "This sort of defect wasn't checked systematically, but donors' levels deeper than 0.1 eV were 0.4 eV from measured ones on average, and anion vacancies' 0.6 eV; formation energies were 0.5 eV off for Schottky and Frenkel pairs, nearly all in halides, and a like calculation of neutral oxygen vacancies was 0.8 eV off."}}, "run_times": {"this_property": ["Our DFT code, r²SCAN single point, 2 runs (4 atoms): 3 s (324 k-points) and 4 s (1,350 k-points) on 4 vCPUs (AMD EPYC).", "Our DFT code, r²SCAN single point with band energies, 4 runs (4 atoms, 324 k-points): from 3 s (bands at 15 k-points) to 5 s (bands at 158 k-points) on 4 vCPUs (AMD EPYC), summing to 15 s.", "Our DFT code, HSE06 single point with band energies (4 atoms, 192 k-points, bands at 5 k-points): 9 s on 16 vCPUs (AMD EPYC).", "Our DFT code, r²SCAN single point with band energies (4 atoms, 720 k-points, bands at 4 k-points): 4 s on 4 vCPUs (AMD EPYC).", "Our DFT code, r²SCAN DFPT Γ-point phonons, permittivity and Born charges with their ground state (4 atoms, 324 k-points, further k-points of its own for the field's response): 11 s on 4 vCPUs (AMD EPYC).", "pydefect, finite-size charge corrections, 23 runs: 3 to 10 s each on 4 vCPUs (AMD EPYC), summing to 98 s.", "Its runs, timed or not, include those on the perfect crystal, and any on an element, but not those behind its hull of competing phases."]}}